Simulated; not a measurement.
{"formula": "PaUO5", "space_group": "C2/c", "property": "magnetic ground state among collinear orders", "method": {"name": "r²SCAN", "program": "dft", "known_error": "On compounds of Ce, Yb and the actinides in our tests, it told rightly whether a magnet has a net moment or is an antiferromagnet in 29 of 41, and gave moments to 30 of 43 that have no magnetic order. Its competing phases and elements may have used any of our builds. Put on one zero, their energies agreed within 0.13 meV per atom in nine of ten, but about one magnetic run in fifty ended in another state."}, "notes": ["The moments are spins alone, and a site's is that within a sphere whose radius is about 0.4 of its atom's shortest bond.", "The values with spin–orbit coupling rest on a further run, with no atom moved and the spins started along c. All the others leave it out. A small change in an actinide's spin doesn't show that the coupling matters little.", "Few compounds of Pa have been made, so a missing competing phase is likelier than usual.", "A partly filled 5f shell has several states in r²SCAN, and a calculation can end in one that is up to 0.1 eV per atom above the lowest, with another gap and another ranking of the magnetic orders.", "The moments on uranium are the spins alone, without the orbital moment, which opposes the spin and is usually as large or larger. The real moments on uranium, and their order, may be quite different, or they may vanish.", "r²SCAN puts the filled 5f levels of uranium too high and the empty ones too low, so the real gap may be much wider than r²SCAN's, as it was by 1.5 to 2 eV in our tests of three dioxides.", "With spin–orbit coupling a gap in r²SCAN is usually too narrow, so it needn't be nearer the real one than the gap without."], "caution": "Some of these results are doubtful; see the notes after them.", "values": {"magnetic_order": "antiferromagnetic", "kind_of_order_is_decided_in_this_method": true, "net_moment_μB_per_formula_unit": 0.0, "site_moments_μB": {"U": [0.88, -0.88]}, "with_spin_orbit": {"sizes_of_spin_moments_μB": {"U": 0.81}}, "without_it_on_the_same_k_points": {"sizes_of_spin_moments_μB": {"U": 0.88}}, "list_of_orders": [{"order": "the ground state's order (spins opposed in all of the U–U pairs at 4.00 Å, half at 5.74 Å and all at 6.78 Å)", "energy_meV_per_magnetic_atom": -0.9}, {"order": "spins opposed in all of the U–U pairs at 4.00 Å, half at 5.74 Å and none at 6.78 Å", "energy_meV_per_magnetic_atom": -0.6}, {"order": "spins opposed in half of the U–U pairs at 4.00 Å, 1/4 at 5.74 Å and none at 6.78 Å", "energy_meV_per_magnetic_atom": -0.3}, {"order": "spins opposed in none of the U–U pairs at 4.00 Å, half at 5.74 Å and all at 6.78 Å", "energy_meV_per_magnetic_atom": -0.2}, {"order": "parallel spins", "energy_meV_per_magnetic_atom": 0}]}, "structure": {"cell": {"a": 9.25, "b": 6.777, "c": 7.999, "beta": 115.33}, "sites": [["Pa", "4e", 0, 0.465, 0.25], ["U", "4a", 0, 0, 0], ["O", "4e", 0, 0.1133, 0.25], ["O", "8f", 0.0085, 0.3054, 0.9615], ["O", "8f", 0.2399, 0.4738, 0.3653]], "relaxed_in": "r²SCAN", "starting_structure": "a calculated one from the Alexandria database"}, "ground_state": {"method": "r²SCAN", "program": "dft", "energy_above_hull_meV_per_atom": 11}, "notes_on_the_results": {"notes": ["By their coarse meshes of k-points, the list's energies can be several meV off.", "The lowest orders that were compared lie within 1 meV per magnetic atom of each other, so in this method the crystal would order only below about 10 K, if at all, unless other pairs of spins couple more strongly.", "Spins are opposed in all of the U–U pairs at 4.00 Å and in half at 5.74 Å. The spins form alternating (1 1 −2) layers, 3.4 Å apart.", "This is the lowest state found from nine collinear starts. The list's distances and energies, per U, are from rougher runs with fewer k-points, on the structure relaxed from parallel spins. With the full k-points, and relaxed only where that promised a gain, this state lies 0.9 meV per U below parallel spins. Relaxing this order promised next to no gain, so its structure is the one to which the parallel start relaxed. The list leaves out further states, from −0.2 up."]}}